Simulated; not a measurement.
{"step": "NiCp2* → Ni(Cp)* + (Cp)*", "abbreviations": {"Cp": "cyclopentadienyl, C5H5"}, "face": "NiSi₂(111)", "about": "Part of a network of reactions for the thermal atomic layer deposition of NiSi2 on itself. The slab was cut from the crystal at rev-vdW-DF2's lattice (a = 5.437 Å), and is 10.9 Å thick, with its lowest 50% of atoms held and Si outermost. In rev-vdW-DF2 it had the lowest surface energy of 18 endings of 9 low-index faces that aren't polar, each in its smallest cell, at chemical potentials midway between those of the film's equilibria with its two neighbouring solids. In rev-vdW-DF2's tests of this slab with Cl, CO and an adatom, a finer k-mesh than the energies' moved an energy of adsorption by up to 0.02 eV (2.5%), a wider cell (where the site was the same) by 0.009 eV (1.1%), and more held layers by 0.01 eV (1.2%), where the percentages are of those energies' mean size.", "method": "Plane-wave PAW DFT in our DFT code. rev-vdW-DF2 made the structures and vibrations, from starts that learned potentials proposed, and r²SCAN+rVV10, optB88-vdW and RPBE are single points on those structures. optB88-vdW is close kin to rev-vdW-DF2, so their agreement shows little, and RPBE has no dispersion, so it binds large fragments too weakly. A star marks what is adsorbed. Each fragment is alone in its cell on a clean face, where a film that grows is crowded and rough. Energies are electronic, with no zero-point energy unless they say so. The slab is Ni48Si96, with its lowest 72 atoms held, in a cell of 1.54 nm² by 30 Å, with a dipole correction. Its k-mesh is 2×2 shifted for structures and 2×2 shifted for energies, which are extrapolated from a Gaussian smearing of 0.2 eV. Each energy had a search for lower electronic states. rev-vdW-DF2's also tested for a magnet, and the other methods have spin only where it found one. Wavenumbers are with the slab held still, so by the reduced mass the stretch of a bond to one of its atoms is too low, by up to about half where that atom is much the lighter. Reactants and products are each at their lowest found, and apart, from runs that aren't among those timed here. For a metal complex that any cycle doses, a whole silane, H2, O2, O3 and N2O, that is only among the forms in which it lands from the gas. Free molecules and solids were relaxed in rev-vdW-DF2 too, in cells and meshes of their own, and each method has one cutoff for them and the slab. Atoms count as bonded within 1.22 times the sum of their covalent radii plus 0.1 Å, and hollows of different stacking aren't told apart.", "search": "The learned potential PET-MAD began 32 scans, and refined the lowest. Another learned potential climbed from 32 copies of the lowest tops. DFT tried 1 of the lowest paths, and a lower one may exist. Moves between sites and conformers are taken to be faster than the step. One calculator jumped between all these structures, which is the likely cause of any warning on its trajectory's energy.", "known_errors": ["Against 15 barriers of small molecules on Ru, Rh, Ir and NiAl, derived from measurements (three are those of functionals that match molecular beams, one of them RPBE), the mean absolute error was 0.41 eV (46% of the mean size) in rev-vdW-DF2, 0.50 (55%) in r²SCAN+rVV10, 0.35 (39%) in optB88-vdW and 0.16 (18%) in RPBE. On average rev-vdW-DF2 put the 7 from the gas 0.56 eV (77%) too low, the 5 splittings on the surface 0.29 eV (31%) too low and the 3 recombinations 0.28 eV (22%) too high. In rev-vdW-DF2, 29 differences between them of over 0.2 eV (0.87 on average) were 58% off, and 86% had the right sign. So rev-vdW-DF2 missed our pass mark (0.2 eV and 25%, with differences under 50% off and 85% right in sign). RPBE met it. Trends between faces are barely tested. No measured case had a halogen, a precursor or a large ligand, or was on Mo or a silicide.", "In all 26 whole reactions that were checked against tabulated enthalpies (of metal halides, carbonyls and RuO₄), all four methods put the way from the gaseous precursor to the film too far uphill, by a mean 1.6 to 1.9 eV a molecule (47% to 57% of the mean size). Their spread doesn't show this error, and how it's shared among the steps is unknown.", "A random 162 steps were searched again on PET-MAD alone, about three times as hard and from another seed. In rev-vdW-DF2 its top was over 0.1 eV lower (about 14% of a typical barrier) in 24, and that much higher in 11. Only 10 of the lower ones were converged saddles that lead to the products, and those were at most 0.5 eV lower.", "As a test of the program alone, VASP made r²SCAN+rVV10 single points on the same structures for 1099 steps of smaller fragments without spin. Its barriers differed from our DFT code's by a mean 0.004 eV (0.6% of their mean size), and by at most 0.03."], "outcome": "The top is a saddle that was converged on DFT's forces, with a negative curvature along its mode. DFT relaxations from its two sides gave the structures before and after it. Those could stop at 0.05 eV/Å, so either may be a shelf and no true minimum. It's the highest point of a path of several stages, not all of which DFT followed. The reactants are still whole on both sides of this saddle, so it only changes how they're bound. A further search went on from there towards the products, and its top lies 0.79 eV lower in rev-vdW-DF2.", "top_above_the_reactants_eV": {"rev-vdW-DF2": 0.63, "r²SCAN+rVV10": 0.54, "optB88-vdW": 0.55, "RPBE": 0.68, "range": "0.14 eV, 23% of their mean size (0.09 eV without RPBE)"}, "top_above_the_free_molecule_eV": {"rev-vdW-DF2": -0.6, "r²SCAN+rVV10": -0.48, "optB88-vdW": -0.7, "RPBE": 0.57, "range": "1.27 eV, 216% of their mean size (0.22 eV without RPBE)", "signs": "differ, but only by RPBE's"}, "reaction_energy_eV": {"rev-vdW-DF2": -1.87, "r²SCAN+rVV10": -1.91, "optB88-vdW": -1.89, "RPBE": -1.37, "range": "0.54 eV, 31% of their mean size (0.04 eV without RPBE)", "signs": "agree"}, "rates": {"about": "By transition-state theory, at kT/h over the highest in free energy of the top and the two sides, with no tunnelling, diffusion or count of equivalent paths. Where two fragments meet, a constant is per site, and is to be multiplied by both coverages. The adsorbate's atoms vibrate harmonically on a rigid slab, with imaginary modes and those under 50 cm⁻¹ raised to that, which understates the entropy of what is loosely bound.", "°C": [200, 300, 400], "forward": {"rev-vdW-DF2_zero_point_change_to_the_top_eV": -0.04, "rev-vdW-DF2_prefactor_over_the_top_at_300_°C_per_s": "1.1e+13", "log10_rate_constant_per_s": {"rev-vdW-DF2": [6.7, 7.9, 8.7], "r²SCAN+rVV10": [7.7, 8.7, 9.4], "optB88-vdW": [7.6, 8.6, 9.3], "RPBE": [6.2, 7.4, 8.3], "range": [1.5, 1.3, 1.1], "range_without_RPBE": [1.0, 0.8, 0.7]}}, "backward": {"rev-vdW-DF2_zero_point_change_to_the_top_eV": -0.02, "rev-vdW-DF2_prefactor_over_the_top_at_300_°C_per_s": "3.5e+12", "log10_rate_constant_per_s": {"rev-vdW-DF2": [-13.9, -9.3, -6.0], "r²SCAN+rVV10": [-13.4, -8.9, -5.7], "optB88-vdW": [-13.2, -8.7, -5.5], "RPBE": [-9.2, -5.4, -2.7], "range": [4.7, 3.9, 3.3], "range_without_RPBE": [0.7, 0.6, 0.5]}}, "from_the_gas": {"about": "Of an ideal gas that is trapped at every collision, and then either leaves or takes this step, on 15 sites a nm².", "collisions_per_site_and_s_at_10_Pa": [5900.0, 5300.0, 4900.0], "log10_chance_per_collision": {"rev-vdW-DF2": [-0.1, -0.7, -1.3], "r²SCAN+rVV10": [-0.9, -1.6, -2.1], "optB88-vdW": [0.0, -0.2, -0.6], "RPBE": [-12.0, -10.8, -9.9], "range": [12.0, 10.6, 9.3], "range_without_RPBE": [0.9, 1.4, 1.5]}}}, "in_rev-vdW-DF2": {"apart": {"NiCp2*": "C to 1 Si (×2)", "Ni(Cp)*": "Ni to 3 Ni and 4 Si; C to 1 Si", "(Cp)*": "C to 1 Si"}, "along_the_path": {"before": {"eV_against_the_top_on_the_structures_mesh": -0.64, "parting_Ni1–C14_Å": 2.11, "bonded": "C to 1 Si"}, "top": {"eV_against_the_top_on_the_structures_mesh": 0.0, "parting_Ni1–C14_Å": 2.12, "bonded": "C to 1 Si"}, "after": {"eV_against_the_top_on_the_structures_mesh": -0.49, "parting_Ni1–C14_Å": 2.05, "bonded": "Ni to 1 Si; C to 1 Si"}}, "at_the_top": {"bonds_to_the_slab_Å": {"C4–Si(s)": [1.94]}, "own_bonds_Å": {"C2–C4": 1.49, "Ni1–C6": 1.95, "C4–C6": 1.51, "Ni1–C8": 2.06, "C6–C8": 1.42, "C2–C10": 1.36, "C8–C10": 1.47, "Ni1–C12": 2.13, "Ni1–C14": 2.12, "C12–C14": 1.43, "Ni1–C16": 2.12, "C14–C16": 1.44, "Ni1–C18": 2.12, "C16–C18": 1.42, "Ni1–C20": 2.12, "C12–C20": 1.43, "C18–C20": 1.44}, "bader_charge_e": -0.53, "bader_charges_e": {"Ni1": 0.56, "C2": -0.04, "C4": -0.59, "C6": -0.17, "C8": -0.13, "C10": -0.03, "C12": -0.11, "C14": -0.12, "C16": -0.11, "C18": -0.1, "C20": -0.1}, "work_function_eV": {"clean": 4.74, "with_it": 4.29}, "moment_of_the_cell_μB": 0.88, "largest_move_of_a_slab_atom_Å": 0.09, "wavenumbers_cm-1": "26i 40 53 58 74 80 91 145 175 204 267 273 288 334 434 561 563 574 625 724 737 750 765 769 788 805 807 814 861 861 866 906 924 975 985 998 999 1023 1031 1036 1061 1085 1108 1144 1241 1245 1315 1319 1336 1350 1396 1413 1524 2830 2986 3061 3099 3114 3119 3125 3133 3140 3152", "structure_Å": "Ni1 0.00 0.00 3.39; C2 0.19 3.46 3.06; H3 0.79 4.36 3.17; C4 0.30 2.54 1.89; H5 1.35 2.18 1.81; C6 -0.66 1.41 2.23; H7 -1.25 0.91 1.46; C8 -1.21 1.67 3.51; H9 -2.18 1.29 3.86; C10 -0.64 2.93 4.00; H11 -0.85 3.36 4.97; C12 1.90 -0.95 3.20; H13 2.53 -0.92 2.31; C14 0.88 -1.92 3.47; H15 0.61 -2.76 2.83; C16 0.30 -1.61 4.75; H17 -0.50 -2.16 5.23; C18 0.94 -0.44 5.24; H19 0.72 0.06 6.18; C20 1.92 -0.03 4.28; H21 2.57 0.85 4.36; Si(s) 0.07 3.01 0.03"}}, "notes": ["NiCp2* is taken as it lands from the gas, with no full bond from its Ni to the slab. A form with one may be much lower, and may be the one in which it lands on another face.", "Whatever has over nine atoms other than H is in a wider cell than the rest. Each energy is taken against its own cell's clean slab."], "run_times": ["a search for a fragment's poses with the learned potential PET-MAD (165 atoms): 1,932 s on 16 vCPUs (AMD EPYC).", "a search for a step's saddles with the learned potential PET-MAD, 2 runs (165 atoms): 3,944 to 4,146 s each on 16 vCPUs (AMD EPYC, Intel Xeon).", "rev-vdW-DF2 search for a saddle and its ends in our DFT code, with the learned potential PET-MAD choosing the steps, 2 runs (165 atoms): 1,852 to 4,194 s each on 16 vCPUs (AMD EPYC, Intel Xeon).", "rev-vdW-DF2 relaxation of a slab in our DFT code (144 atoms): 56 s on 16 vCPUs (AMD EPYC).", "rev-vdW-DF2 single point on a slab in our DFT code, with a search for lower electronic states, 3 runs (144 to 165 atoms): 43 to 505 s each on 16 vCPUs (AMD EPYC).", "r²SCAN+rVV10 single point on a slab in our DFT code, with a search for lower electronic states, 2 runs (144 to 165 atoms): 229 to 1,171 s each on 16 vCPUs (AMD EPYC, Intel Xeon).", "optB88-vdW single point on a slab in our DFT code, with a search for lower electronic states, 2 runs (144 to 165 atoms): 49 to 763 s each on 16 vCPUs (AMD EPYC, Intel Xeon).", "RPBE single point on a slab in our DFT code, with a search for lower electronic states, 2 runs (144 to 165 atoms): 35 to 416 s each on 16 vCPUs (AMD EPYC).", "searches for saddles and their ends with a learned potential, and not DFT (165 atoms): 26 s on one shared H100.", "rev-vdW-DF2 force constants of an adsorbate by finite differences in our DFT code, 4 runs (165 atoms): 1,561 to 2,438 s each on 16 vCPUs (AMD EPYC, Intel Xeon)."]}